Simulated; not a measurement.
{"material": "amorphous Ti₀.₆Si₀.₄O₂ on SiGe", "family": "amorphous insulators on silicon, germanium and other cubic channels", "design": {"channel": "SiGe", "host": "Ti", "guest": "Si", "share": 0.4, "nitrogen": 0}, "what": "one periodic stack of amorphous Ti₀.₆Si₀.₄O₂ and SiGe(001), with two interfaces", "formula": "Ti25Ge44O100Si61", "method": "A stack is periodic, with two abrupt interfaces on SiGe(001), and has no native oxide, interlayer, hydrogen or fixed charge. The insulator has just enough extra anions to take the electrons of the faces' cut bonds. The channel is an unstrained, ordered cell of eight atoms, and not a random alloy. The insulator was melted and quenched between the faces by the learned potential PET-MAD, with every mass set to 25 u, under restraints that keep the channel whole, its back bonds free of anions, the anions apart and the film unpolarised. Then r²SCAN relaxed it for up to about eight steps at one k-point, with the channel's inner planes held, and lined up the two sides by the potentials at their atoms. The insulator's edges are medians over 6 cells of the glass alone, which PET-MAD quenched and r²SCAN relaxed. They are from PBE0 with 1/ε∞ of exact exchange, in one snapshot of PET-MAD's zero-point and 300 K vibrations. The channel's edges are HSE06's at r²SCAN's lattice, with the valence edge raised as spin–orbit coupling raises r²SCAN's. The code is our DFT code, but for the channel's lattice and spin–orbit shift and the glass's ε∞, which are VASP's.", "check_against_measurements": {"summary": "This method failed its check, against internal photoemission from one group on 12 channels and photoemission from seven groups on silicon. Between channels, a change in the insulator's conduction edge over the channel's valence edge was 0.68 eV off (root mean square), where 0.5 was allowed and predicting no change gives 0.70. A change of insulator was 0.69 eV off for electrons, against 0.64, and 0.87 for holes, against 0.92. Without silica, both were about twice as far off as predicting no change. Against internal photoemission, the conduction edges of insulators other than silica lay 0.5 eV too low on silicon, on average, and 0.5 eV too high on germanium. Barriers for holes were 0.7 eV too high on average, and Al₂O₃'s and HfO₂'s on silicon 0.9 to 2.3 eV too high. Nine of the alloy channels weren't compared, SiGe among them. The channel's gap, which the barrier for electrons subtracts, is unchecked, as are the density, the permittivity and the bonds.", "properties": {}}, "caveats": ["The potential feels no long-range field, and it sets where the ions near the interface end up, and so the interface's dipole. Melting eight pairs again in r²SCAN moved their mean barriers by up to 0.7 eV, and the standard errors leave that out.", "A stack has a gap if r²SCAN gives it over 0.3 eV at its one k-point. The others are averaged in, and the mean is unsound if they are the majority.", "By our own rule, a cell is partly crystallised if its cations' strongest Bragg peak is over half a perfect crystal's. Glassy ones have 0.15 to 0.4 of it, and some lie between.", "The hybrid's gaps of these glasses can miss those of real films by about 2 eV either way. Silica's is 9.9 eV against a measured 8.9 (Afanas'ev and Stesmans, 2000)."], "this_stack": {"electron_barrier_ev": 0.727, "hole_barrier_ev": 4.511, "r2scan_gap_at_one_k_point_ev": 0.6}, "mean_of_all_stacks": {"electron_barrier_ev": 1.053, "hole_barrier_ev": 4.185, "percent_with_a_gap": 60.0}, "partly_crystallised": false, "strongest_bragg_peak_of_the_cations": 0.189, "mean_atom_of_the_channel_faces": {"bonds_to_insulator_anions": 2.125, "bonds_to_insulator_cations": 0.0, "bonds_along_the_face": 0.0, "share_with_under_four_bonds": 0.0}, "largest_force_left_ev_angstrom": 0.131, "quench_ps": 14.4, "structure_from_learned_potential": {"lattice_angstrom": [[11.106, 0.0, 0.0], [0.0, 11.106, 0.0], [0.0, 0.0, 33.481]], "sites_fractional": [["Si", 0.0199, 0.0333, 0.4192], ["Ge", 0.2467, 0.2367, 0.413], ["Si", 0.9854, 0.4943, 0.4145], ["Ge", 0.2854, 0.7954, 0.4165], ["Si", 0.4955, 0.9948, 0.4056], ["Ge", 0.6988, 0.2005, 0.4123], ["Si", 0.5375, 0.5261, 0.4139], ["Ge", 0.7353, 0.7482, 0.4047], ["Si", 0.1187, 0.3771, 0.3753], ["Ge", 0.3781, 0.1274, 0.3683], ["Si", 0.1203, 0.8839, 0.3774], ["Ge", 0.382, 0.6294, 0.3769], ["Si", 0.619, 0.3714, 0.3733], ["Ge", 0.8728, 0.1193, 0.3751], ["Si", 0.6138, 0.8741, 0.365], ["Ge", 0.8854, 0.6281, 0.3707], ["Si", 0.9999, 0.2489, 0.3333], ["Ge", 0.2424, 0.0005, 0.3315], ["Si", 0.0093, 0.7555, 0.3325], ["Ge", 0.247, 0.503, 0.3347], ["Si", 0.5028, 0.2532, 0.3301], ["Ge", 0.7496, 0.0002, 0.3303], ["Si", 0.496, 0.7432, 0.3292], ["Ge", 0.7493, 0.4987, 0.3323], ["Si", 0.1223, 0.125, 0.2903], ["Ge", 0.3778, 0.375, 0.2903], ["Si", 0.1223, 0.625, 0.2903], ["Ge", 0.3778, 0.875, 0.2903], ["Si", 0.6223, 0.125, 0.2903], ["Ge", 0.8778, 0.375, 0.2903], ["Si", 0.6223, 0.625, 0.2903], ["Ge", 0.8778, 0.875, 0.2903], ["Si", 0.0027, 0.0, 0.2488], ["Ge", 0.2472, 0.25, 0.2488], ["Si", 0.0027, 0.5, 0.2488], ["Ge", 0.2472, 0.75, 0.2488], ["Si", 0.5027, 0.0, 0.2488], ["Ge", 0.7472, 0.25, 0.2488], ["Si", 0.5027, 0.5, 0.2488], ["Ge", 0.7472, 0.75, 0.2488], ["Si", 0.1223, 0.375, 0.2073], ["Ge", 0.3778, 0.125, 0.2073], ["Si", 0.1223, 0.875, 0.2073], ["Ge", 0.3778, 0.625, 0.2073], ["Si", 0.6223, 0.375, 0.2073], ["Ge", 0.8778, 0.125, 0.2073], ["Si", 0.6223, 0.875, 0.2073], ["Ge", 0.8778, 0.625, 0.2073], ["Si", 0.0027, 0.25, 0.1659], ["Ge", 0.2472, 0.0, 0.1659], ["Si", 0.0027, 0.75, 0.1659], ["Ge", 0.2472, 0.5, 0.1659], ["Si", 0.5027, 0.25, 0.1659], ["Ge", 0.7472, 0.0, 0.1659], ["Si", 0.5027, 0.75, 0.1659], ["Ge", 0.7472, 0.5, 0.1659], ["Si", 0.1223, 0.125, 0.1244], ["Ge", 0.3778, 0.375, 0.1244], ["Si", 0.1223, 0.625, 0.1244], ["Ge", 0.3778, 0.875, 0.1244], ["Si", 0.6223, 0.125, 0.1244], ["Ge", 0.8778, 0.375, 0.1244], ["Si", 0.6223, 0.625, 0.1244], ["Ge", 0.8778, 0.875, 0.1244], ["Si", 0.0103, 0.9968, 0.0822], ["Ge", 0.2411, 0.2477, 0.082], ["Si", 0.0062, 0.4985, 0.081], ["Ge", 0.2455, 0.7468, 0.0784], ["Si", 0.5066, 0.0013, 0.0846], ["Ge", 0.7529, 0.2393, 0.0821], ["Si", 0.4958, 0.5101, 0.0845], ["Ge", 0.7527, 0.7422, 0.0821], ["Si", 0.119, 0.3664, 0.0367], ["Ge", 0.3799, 0.1232, 0.045], ["Si", 0.1278, 0.8826, 0.0353], ["Ge", 0.3823, 0.6234, 0.0356], ["Si", 0.617, 0.3806, 0.0496], ["Ge", 0.9046, 0.1278, 0.0386], ["Si", 0.63, 0.8803, 0.0442], ["Ge", 0.8975, 0.6351, 0.0383], ["Si", 0.9746, 0.2991, 0.9858], ["Ge", 0.301, 0.9836, 0.9944], ["Si", 0.0143, 0.8014, 0.9817], ["Ge", 0.2758, 0.4627, 0.9931], ["Si", 0.4856, 0.2719, 0.0106], ["Ge", 0.7806, 0.9778, 0.999], ["Si", 0.5035, 0.7736, 0.0017], ["Ge", 0.7682, 0.4704, 0.0087], ["O", 0.8297, 0.4232, 0.8838], ["Ti", 0.0837, 0.5443, 0.6729], ["Ti", 0.9927, 0.1509, 0.5059], ["O", 0.9548, 0.3024, 0.4897], ["O", 0.3386, 0.3617, 0.5385], ["Ti", 0.0708, 0.1601, 0.9042], ["Si", 0.1458, 0.0854, 0.7581], ["Si", 0.4472, 0.1039, 0.8177], ["O", 0.2293, 0.0671, 0.7185], ["O", 0.8689, 0.4177, 0.4301], ["O", 0.7001, 0.1956, 0.7477], ["O", 0.3819, 0.0807, 0.8604], ["O", 0.2078, 0.2485, 0.9073], ["O", 0.6345, 0.1033, 0.5534], ["O", 0.3941, 0.3494, 0.9817], ["Ti", 0.3128, 0.8851, 0.7861], ["O", 0.7872, 0.2726, 0.8174], ["Si", 0.2672, 0.9399, 0.6974], ["Ti", 0.8596, 0.6787, 0.7101], ["O", 0.5905, 0.1385, 0.8188], ["O", 0.311, 0.4181, 0.7673], ["O", 0.291, 0.8437, 0.7339], ["Si", 0.5012, 0.0848, 0.5731], ["O", 0.7085, 0.7585, 0.9023], ["Ti", 0.3885, 0.5807, 0.6469], ["Ti", 0.8798, 0.883, 0.7832], ["O", 0.8435, 0.8288, 0.7336], ["O", 0.4768, 0.1764, 0.61], ["O", 0.9762, 0.4317, 0.7958], ["Ti", 0.9093, 0.3563, 0.842], ["O", 0.0079, 0.0422, 0.7481], ["O", 0.2248, 0.7533, 0.4634], ["Ti", 0.7584, 0.6982, 0.9479], ["O", 0.5329, 0.1319, 0.916], ["O", 0.3254, 0.5702, 0.8713], ["Ti", 0.8367, 0.753, 0.8665], ["O", 0.6062, 0.4838, 0.8932], ["O", 0.8261, 0.0603, 0.6843], ["O", 0.9742, 0.0328, 0.4655], ["O", 0.5096, 0.5579, 0.7439], ["O", 0.8911, 0.6167, 0.8415], ["Si", 0.7989, 0.9663, 0.6481], ["Ti", 0.374, 0.1563, 0.9083], ["Ti", 0.508, 0.8827, 0.6415], ["O", 0.3303, 0.7682, 0.8242], ["O", 0.5849, 0.1892, 0.9878], ["O", 0.0755, 0.4806, 0.8839], ["O", 0.7105, 0.6905, 0.5028], ["O", 0.7782, 0.8233, 0.8201], ["O", 0.7006, 0.4277, 0.7218], ["O", 0.9172, 0.2701, 0.7251], ["Ti", 0.9995, 0.6176, 0.8033], ["O", 0.4924, 0.9489, 0.5919], ["O", 0.5703, 0.3871, 0.5877], ["O", 0.6408, 0.6285, 0.426], ["O", 0.808, 0.0524, 0.7858], ["O", 0.075, 0.6699, 0.9732], ["O", 0.9716, 0.7629, 0.4955], ["O", 0.6698, 0.9011, 0.6546], ["Ti", 0.6241, 0.5514, 0.4955], ["O", 0.8758, 0.1284, 0.5415], ["Ti", 0.8131, 0.8114, 0.4963], ["O", 0.4669, 0.7265, 0.6425], ["O", 0.7508, 0.4453, 0.4989], ["Si", 0.6112, 0.5408, 0.7083], ["O", 0.7359, 0.5117, 0.9544], ["O", 0.4987, 0.4538, 0.8143], ["O", 0.9166, 0.8775, 0.6451], ["O", 0.7764, 0.9208, 0.5346], ["Ti", 0.1645, 0.6226, 0.5893], ["O", 0.2474, 0.6019, 0.6704], ["O", 0.1021, 0.7638, 0.6092], ["O", 0.3714, 0.2118, 0.7979], ["O", 0.9908, 0.2307, 0.8634], ["O", 0.1549, 0.6156, 0.8198], ["O", 0.4047, 0.1103, 0.5372], ["Ti", 0.8685, 0.1205, 0.7313], ["Ti", 0.0409, 0.5544, 0.9343], ["O", 0.9061, 0.5978, 0.7541], ["O", 0.3041, 0.2476, 0.462], ["O", 0.5188, 0.5543, 0.5349], ["Ti", 0.5171, 0.3197, 0.6329], ["O", 0.532, 0.5001, 0.6696], ["O", 0.5919, 0.0853, 0.4273], ["O", 0.7948, 0.0365, 0.6062], ["O", 0.7047, 0.2814, 0.9272], ["O", 0.1523, 0.9041, 0.6696], ["O", 0.306, 0.063, 0.9473], ["O", 0.1221, 0.0138, 0.8854], ["Si", 0.7672, 0.046, 0.5593], ["O", 0.8339, 0.3249, 0.9978], ["O", 0.9037, 0.6521, 0.9204], ["O", 0.999, 0.1932, 0.9525], ["O", 0.9146, 0.5141, 0.6866], ["O", 0.8598, 0.8314, 0.9762], ["O", 0.1352, 0.6115, 0.5366], ["O", 0.6079, 0.2565, 0.6761], ["Si", 0.0496, 0.82, 0.6506], ["O", 0.785, 0.8439, 0.4437], ["O", 0.1035, 0.4446, 0.7169], ["O", 0.1316, 0.126, 0.4193], ["Si", 0.0847, 0.8771, 0.8968], ["Ti", 0.1014, 0.6722, 0.4874], ["O", 0.0687, 0.8824, 0.9447], ["Si", 0.7202, 0.4206, 0.9152], ["O", 0.9553, 0.8593, 0.8753], ["Si", 0.8283, 0.3532, 0.4725], ["O", 0.2172, 0.3576, 0.8355], ["O", 0.5131, 0.4787, 0.4585], ["Ti", 0.429, 0.4596, 0.5688], ["O", 0.3891, 0.9525, 0.6716], ["Si", 0.2449, 0.6816, 0.8506], ["Ti", 0.2998, 0.2184, 0.5157], ["O", 0.402, 0.9055, 0.4297], ["Ti", 0.467, 0.4682, 0.8668], ["O", 0.9904, 0.4266, 0.9599], ["Si", 0.6294, 0.2984, 0.7209], ["O", 0.4416, 0.9832, 0.7904], ["O", 0.7431, 0.2403, 0.461], ["O", 0.2211, 0.4886, 0.9428], ["O", 0.3317, 0.5988, 0.5909], ["O", 0.0868, 0.51, 0.6191], ["Ti", 0.9539, 0.4293, 0.7351], ["O", 0.5086, 0.3232, 0.7459], ["O", 0.7329, 0.0455, 0.952], ["O", 0.0597, 0.5586, 0.45], ["O", 0.1457, 0.1643, 0.5237], ["O", 0.0194, 0.7078, 0.6815], ["O", 0.6999, 0.6523, 0.7001], ["Si", 0.6445, 0.1598, 0.9452], ["O", 0.1731, 0.7644, 0.8837], ["O", 0.3786, 0.4121, 0.6249], ["Si", 0.4553, 0.4419, 0.7682], ["O", 0.4059, 0.864, 0.9808], ["O", 0.1929, 0.9939, 0.7929], ["O", 0.0043, 0.7846, 0.7927], ["O", 0.4032, 0.3378, 0.8882], ["Ti", 0.2207, 0.4107, 0.8876], ["Si", 0.2587, 0.3039, 0.7933], ["O", 0.1528, 0.2258, 0.7716], ["O", 0.6104, 0.7173, 0.974], ["Si", 0.7159, 0.1631, 0.7968]]}, "structure_after_r2scan": {"lattice_angstrom": [[11.106, 0.0, 0.0], [0.0, 11.106, 0.0], [0.0, 0.0, 33.481]], "sites_fractional": [["Si", 0.0201, 0.0334, 0.42], ["Ge", 0.2429, 0.2349, 0.4135], ["Si", 0.9854, 0.4923, 0.4141], ["Ge", 0.2873, 0.7963, 0.4171], ["Si", 0.4956, 0.9938, 0.407], ["Ge", 0.6977, 0.1995, 0.4134], ["Si", 0.5377, 0.5245, 0.4153], ["Ge", 0.7343, 0.7452, 0.4061], ["Si", 0.1199, 0.3759, 0.3755], ["Ge", 0.3768, 0.1266, 0.3696], ["Si", 0.123, 0.885, 0.3785], ["Ge", 0.3834, 0.6302, 0.3782], ["Si", 0.6183, 0.3699, 0.3743], ["Ge", 0.8716, 0.119, 0.3761], ["Si", 0.614, 0.8718, 0.3665], ["Ge", 0.885, 0.6286, 0.3714], ["Si", 0.9989, 0.248, 0.3333], ["Ge", 0.2428, 0.0003, 0.3314], ["Si", 0.0093, 0.7565, 0.3327], ["Ge", 0.2483, 0.5029, 0.3346], ["Si", 0.5012, 0.2529, 0.3304], ["Ge", 0.7492, 0.9986, 0.3307], ["Si", 0.4963, 0.7434, 0.3295], ["Ge", 0.7484, 0.4973, 0.3325], ["Si", 0.1223, 0.125, 0.2903], ["Ge", 0.3778, 0.375, 0.2903], ["Si", 0.1223, 0.625, 0.2903], ["Ge", 0.3778, 0.875, 0.2903], ["Si", 0.6223, 0.125, 0.2903], ["Ge", 0.8778, 0.375, 0.2903], ["Si", 0.6223, 0.625, 0.2903], ["Ge", 0.8778, 0.875, 0.2903], ["Si", 0.0027, 0.0, 0.2488], ["Ge", 0.2472, 0.25, 0.2488], ["Si", 0.0027, 0.5, 0.2488], ["Ge", 0.2472, 0.75, 0.2488], ["Si", 0.5027, 0.0, 0.2488], ["Ge", 0.7472, 0.25, 0.2488], ["Si", 0.5027, 0.5, 0.2488], ["Ge", 0.7472, 0.75, 0.2488], ["Si", 0.1223, 0.375, 0.2073], ["Ge", 0.3778, 0.125, 0.2073], ["Si", 0.1223, 0.875, 0.2073], ["Ge", 0.3778, 0.625, 0.2073], ["Si", 0.6223, 0.375, 0.2073], ["Ge", 0.8778, 0.125, 0.2073], ["Si", 0.6223, 0.875, 0.2073], ["Ge", 0.8778, 0.625, 0.2073], ["Si", 0.0027, 0.25, 0.1659], ["Ge", 0.2472, 0.0, 0.1659], ["Si", 0.0027, 0.75, 0.1659], ["Ge", 0.2472, 0.5, 0.1659], ["Si", 0.5027, 0.25, 0.1659], ["Ge", 0.7472, 0.0, 0.1659], ["Si", 0.5027, 0.75, 0.1659], ["Ge", 0.7472, 0.5, 0.1659], ["Si", 0.1223, 0.125, 0.1244], ["Ge", 0.3778, 0.375, 0.1244], ["Si", 0.1223, 0.625, 0.1244], ["Ge", 0.3778, 0.875, 0.1244], ["Si", 0.6223, 0.125, 0.1244], ["Ge", 0.8778, 0.375, 0.1244], ["Si", 0.6223, 0.625, 0.1244], ["Ge", 0.8778, 0.875, 0.1244], ["Si", 0.0089, 0.9981, 0.0822], ["Ge", 0.2409, 0.2482, 0.0825], ["Si", 0.0054, 0.4999, 0.081], ["Ge", 0.2468, 0.7463, 0.0788], ["Si", 0.5055, 0.0019, 0.0851], ["Ge", 0.7525, 0.24, 0.0825], ["Si", 0.4949, 0.5106, 0.0849], ["Ge", 0.7517, 0.7442, 0.0827], ["Si", 0.1209, 0.3687, 0.0374], ["Ge", 0.3803, 0.1248, 0.0454], ["Si", 0.1277, 0.8815, 0.0366], ["Ge", 0.3834, 0.6241, 0.0355], ["Si", 0.6178, 0.3828, 0.0505], ["Ge", 0.9011, 0.1275, 0.0383], ["Si", 0.6292, 0.8815, 0.0449], ["Ge", 0.8967, 0.6396, 0.0386], ["Si", 0.9751, 0.2962, 0.9903], ["Ge", 0.3006, 0.9828, 0.996], ["Si", 0.0124, 0.7922, 0.985], ["Ge", 0.277, 0.4622, 0.9947], ["Si", 0.4875, 0.2735, 0.0121], ["Ge", 0.7789, 0.9771, 0.0004], ["Si", 0.5047, 0.7749, 0.003], ["Ge", 0.7681, 0.4756, 0.0103], ["O", 0.8361, 0.4219, 0.8859], ["Ti", 0.0947, 0.5465, 0.6739], ["Ti", 0.9989, 0.1489, 0.5035], ["O", 0.9576, 0.301, 0.4893], ["O", 0.3414, 0.3584, 0.5401], ["Ti", 0.0733, 0.1625, 0.9068], ["Si", 0.1541, 0.0865, 0.758], ["Si", 0.4531, 0.1042, 0.8185], ["O", 0.2386, 0.0682, 0.7187], ["O", 0.8682, 0.4169, 0.4302], ["O", 0.7063, 0.1988, 0.7484], ["O", 0.3872, 0.0803, 0.8609], ["O", 0.2118, 0.2496, 0.9089], ["O", 0.6444, 0.1045, 0.5546], ["O", 0.3944, 0.349, 0.9833], ["Ti", 0.3195, 0.8857, 0.786], ["O", 0.7928, 0.274, 0.8186], ["Si", 0.2768, 0.9414, 0.6971], ["Ti", 0.8687, 0.682, 0.7104], ["O", 0.5971, 0.1389, 0.8195], ["O", 0.3171, 0.4189, 0.768], ["O", 0.299, 0.845, 0.7335], ["Si", 0.5086, 0.0833, 0.5718], ["O", 0.7123, 0.7618, 0.9021], ["Ti", 0.3969, 0.5795, 0.647], ["Ti", 0.887, 0.8831, 0.7848], ["O", 0.8524, 0.8298, 0.7348], ["O", 0.4816, 0.1716, 0.6098], ["O", 0.9796, 0.4341, 0.7966], ["Ti", 0.9155, 0.3579, 0.8436], ["O", 0.0156, 0.045, 0.7484], ["O", 0.2253, 0.75, 0.4641], ["Ti", 0.7589, 0.7008, 0.9485], ["O", 0.5334, 0.1353, 0.9178], ["O", 0.3306, 0.573, 0.8727], ["Ti", 0.8416, 0.7523, 0.8679], ["O", 0.6116, 0.4844, 0.8928], ["O", 0.8327, 0.0602, 0.6847], ["O", 0.9698, 0.0243, 0.4663], ["O", 0.5173, 0.5584, 0.7452], ["O", 0.8938, 0.6146, 0.8424], ["Si", 0.8069, 0.9664, 0.6481], ["Ti", 0.3749, 0.1547, 0.9093], ["Ti", 0.5158, 0.8833, 0.6404], ["O", 0.3336, 0.7703, 0.8247], ["O", 0.5867, 0.1899, 0.9896], ["O", 0.0778, 0.4788, 0.885], ["O", 0.7164, 0.689, 0.5051], ["O", 0.7843, 0.8239, 0.8205], ["O", 0.7067, 0.4285, 0.7223], ["O", 0.9243, 0.2718, 0.7258], ["Ti", 0.0043, 0.6173, 0.8049], ["O", 0.5002, 0.9468, 0.5908], ["O", 0.5767, 0.382, 0.587], ["O", 0.6425, 0.6255, 0.43], ["O", 0.8154, 0.0556, 0.7862], ["O", 0.0795, 0.6639, 0.9742], ["O", 0.9746, 0.7585, 0.4966], ["O", 0.6777, 0.901, 0.6547], ["Ti", 0.6299, 0.5514, 0.4944], ["O", 0.8874, 0.1265, 0.5415], ["Ti", 0.817, 0.8104, 0.4967], ["O", 0.4725, 0.728, 0.6424], ["O", 0.7543, 0.4444, 0.4994], ["Si", 0.6181, 0.543, 0.7094], ["O", 0.7367, 0.5139, 0.9551], ["O", 0.505, 0.4493, 0.8147], ["O", 0.9241, 0.8757, 0.6471], ["O", 0.7832, 0.9183, 0.5363], ["Ti", 0.1706, 0.6206, 0.5885], ["O", 0.2603, 0.5991, 0.6734], ["O", 0.1102, 0.762, 0.6098], ["O", 0.3788, 0.2129, 0.7986], ["O", 0.9949, 0.2326, 0.8649], ["O", 0.1573, 0.617, 0.8231], ["O", 0.4121, 0.1091, 0.5363], ["Ti", 0.8755, 0.1223, 0.7316], ["Ti", 0.0408, 0.5498, 0.9359], ["O", 0.9144, 0.6011, 0.7545], ["O", 0.3111, 0.2505, 0.4618], ["O", 0.5251, 0.5536, 0.5355], ["Ti", 0.5231, 0.3148, 0.6317], ["O", 0.5401, 0.5055, 0.6704], ["O", 0.592, 0.0835, 0.4292], ["O", 0.8059, 0.0363, 0.6064], ["O", 0.706, 0.2837, 0.9293], ["O", 0.1613, 0.9063, 0.6693], ["O", 0.3079, 0.0629, 0.9483], ["O", 0.124, 0.0143, 0.8899], ["Si", 0.7775, 0.046, 0.5591], ["O", 0.834, 0.3314, 0.0004], ["O", 0.9045, 0.6534, 0.9217], ["O", 0.0032, 0.1945, 0.9547], ["O", 0.9239, 0.5171, 0.6875], ["O", 0.8572, 0.8312, 0.9773], ["O", 0.1402, 0.6051, 0.5369], ["O", 0.6161, 0.2566, 0.6758], ["Si", 0.0591, 0.8203, 0.6509], ["O", 0.785, 0.8419, 0.4449], ["O", 0.1112, 0.447, 0.7187], ["O", 0.1251, 0.1331, 0.4276], ["Si", 0.088, 0.8759, 0.8999], ["Ti", 0.1033, 0.6678, 0.4871], ["O", 0.0658, 0.8746, 0.9474], ["Si", 0.7237, 0.4216, 0.9164], ["O", 0.9617, 0.8573, 0.8763], ["Si", 0.8301, 0.3512, 0.4722], ["O", 0.2226, 0.3577, 0.8362], ["O", 0.5138, 0.4761, 0.46], ["Ti", 0.4363, 0.458, 0.5679], ["O", 0.3996, 0.9549, 0.6716], ["Si", 0.2505, 0.685, 0.8524], ["Ti", 0.3047, 0.2169, 0.5144], ["O", 0.402, 0.9065, 0.4321], ["Ti", 0.4711, 0.4693, 0.8672], ["O", 0.9915, 0.4244, 0.9623], ["Si", 0.6352, 0.2993, 0.7205], ["O", 0.4479, 0.9838, 0.7909], ["O", 0.7447, 0.2377, 0.4623], ["O", 0.223, 0.4851, 0.9436], ["O", 0.3365, 0.5955, 0.5916], ["O", 0.0961, 0.5109, 0.621], ["Ti", 0.9606, 0.4328, 0.7355], ["O", 0.5133, 0.3237, 0.745], ["O", 0.7344, 0.0475, 0.9534], ["O", 0.058, 0.5532, 0.4511], ["O", 0.1519, 0.1617, 0.5226], ["O", 0.0327, 0.7096, 0.6828], ["O", 0.7077, 0.6547, 0.7026], ["Si", 0.6458, 0.1616, 0.9469], ["O", 0.1819, 0.7687, 0.8859], ["O", 0.3876, 0.41, 0.626], ["Si", 0.4614, 0.4412, 0.7684], ["O", 0.4057, 0.8644, 0.9823], ["O", 0.2001, 0.9948, 0.793], ["O", 0.0118, 0.7854, 0.794], ["O", 0.4066, 0.3416, 0.8894], ["Ti", 0.2242, 0.4117, 0.8892], ["Si", 0.2657, 0.3048, 0.7942], ["O", 0.1607, 0.2263, 0.772], ["O", 0.6099, 0.7195, 0.9739], ["Si", 0.722, 0.1653, 0.7974]]}, "definitions": "The barrier for holes is the channel's valence edge less the insulator's, and that for electrons is the insulator's conduction edge less the channel's. By our own rule, the glass's valence edge passes over one filled level for every 20 anions, which in oxides usually puts it 0.2 to 0.7 eV under the highest, and with nitrogen can put it further. Its conduction edge passes over up to as many empty levels that are spread over fewer than ten atoms.", "run_times": ["r²SCAN and HSE06 on the channel's crystal in our DFT code (8 atoms): 40 s on 16 vCPUs (AMD EPYC).", "melt, quench and vibrations of the glass with PET-MAD, 6 runs (105 atoms): 3,016 to 3,149 s each on 4 vCPUs (AMD EPYC).", "r²SCAN relaxation of the glass in our DFT code, 6 runs (105 atoms): 225 to 812 s each on 16 vCPUs (AMD EPYC, Intel Xeon).", "levels of the glass in our DFT code, once with HSE06 and twice with dielectric-dependent PBE0, 6 runs (105 atoms): 251 to 456 s each on 16 vCPUs (AMD EPYC, Intel Xeon).", "melt and quench of the insulator on the channel with PET-MAD, 10 runs (230 atoms): 856 to 1,502 s each on 16 vCPUs (AMD EPYC).", "r²SCAN relaxation of the stack in our DFT code, 10 runs (230 atoms): 197 to 857 s each on 16 vCPUs (AMD EPYC, Intel Xeon)."]}